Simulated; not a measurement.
{"formula": "GeSe2", "space_group": "P2_1/c", "property": "electric field gradients and quadrupole couplings", "method": {"name": "r²SCAN+rVV10", "program": "dft", "known_error": "In our tests on 74 crystals, 83 quadrupole couplings of various elements lay typically 10% from the measured ones, and within 25% four times in five, though small ones can be far off."}, "notes": ["The gradients are for atoms at rest. Vzz is the tensor's principal value of largest size. A coupling is the size of eQVzz/h, for the isotope's tabulated quadrupole moment Q (Stone, IAEA, INDC(NDS)-0833, 2021). A site's number counts its element's sites in the structure's order.", "The remaining notes are on the crystal's structure and ground state.", "A real form can lie above another if it is made at high pressure or temperature. DFT can also misrank two forms, as r²SCAN puts rutile above anatase, and hcp Co above bcc.", "The gap in r²SCAN+rVV10 is typically 20 to 30% too narrow, by our tests."], "caution": "Some of these results are doubtful; see the notes after them.", "values": {"sites": {"Ge1": {"Vzz_1e21_V_per_m2": 1.35, "asymmetry": 0.15, "Vzz_axis": "at 51° to its shortest bond (to Se)", "isotope": "73Ge", "quadrupole_coupling_size_MHz": 6.41, "highest_NQR_line_MHz": 1.07}, "Ge2": {"Vzz_1e21_V_per_m2": -0.62, "asymmetry": 0.84, "Vzz_axis": "at 56° to its shortest bond (to Se)", "isotope": "73Ge", "quadrupole_coupling_size_MHz": 2.96, "highest_NQR_line_MHz": 0.464}, "Ge3": {"Vzz_1e21_V_per_m2": -0.92, "asymmetry": 0.29, "Vzz_axis": "at 30° to its shortest bond (to Se)", "isotope": "73Ge", "quadrupole_coupling_size_MHz": 4.34, "highest_NQR_line_MHz": 0.719}, "Ge4": {"Vzz_1e21_V_per_m2": 2.39, "asymmetry": 0.27, "Vzz_axis": "at 55° to its shortest bond (to Se)", "isotope": "73Ge", "quadrupole_coupling_size_MHz": 11.3, "highest_NQR_line_MHz": 1.88}, "Se1": {"Vzz_1e21_V_per_m2": -41.0, "asymmetry": 0.29}, "Se2": {"Vzz_1e21_V_per_m2": -41.4, "asymmetry": 0.37}, "Se3": {"Vzz_1e21_V_per_m2": -43.3, "asymmetry": 0.34}, "Se4": {"Vzz_1e21_V_per_m2": -43.0, "asymmetry": 0.39}, "Se5": {"Vzz_1e21_V_per_m2": -42.5, "asymmetry": 0.44}, "Se6": {"Vzz_1e21_V_per_m2": -44.2, "asymmetry": 0.35}, "Se7": {"Vzz_1e21_V_per_m2": -42.2, "asymmetry": 0.31}, "Se8": {"Vzz_1e21_V_per_m2": -41.0, "asymmetry": 0.3}}}, "structure": {"cell": {"a": 7.035, "b": 16.937, "c": 11.844, "beta": 90.84}, "sites": [["Ge", "4e", 0.1708, 0.1492, 0.2772], ["Ge", "4e", 0.1592, 0.5005, 0.2994], ["Ge", "4e", 0.342, 0.1537, 0.7216], ["Ge", "4e", 0.326, 0.6903, 0.2269], ["Se", "4e", 0.0824, 0.6605, 0.0948], ["Se", "4e", 0.1585, 0.2449, 0.1334], ["Se", "4e", 0.174, 0.0223, 0.1927], ["Se", "4e", 0.2296, 0.116, 0.9019], ["Se", "4e", 0.2774, 0.0358, 0.6195], ["Se", "4e", 0.326, 0.6775, 0.791], ["Se", "4e", 0.3278, 0.6071, 0.3863], ["Se", "4e", 0.4259, 0.1705, 0.4034]], "relaxed_in": "r²SCAN+rVV10", "starting_structure": "a calculated one from the Materials Project"}, "ground_state": {"method": "r²SCAN+rVV10", "program": "dft", "energy_above_hull_meV_per_atom": 9, "magnetic_order": "none"}, "notes_on_the_results": {"notes": ["By Löwdin's projections, Ge1's p orbital along the axis of Vzz holds 0.75 electrons, and the two across it 0.76 each on average; Ge3's p orbital along the axis of Vzz holds 0.75 electrons, and the two across it 0.75 each on average; Ge4's p orbital along the axis of Vzz holds 0.75 electrons, and the two across it 0.76 each on average. These counts move charge from anions to cations, so they compare only between sites with like neighbours, and to about 0.03 electron. In our tests an imbalance of under 0.2 electron followed the gradient poorly.", "Where the asymmetry is near 1, Vzz's sign and axis say little.", "The remaining notes are on the crystal's structure and ground state.", "The crystal lies 9 meV per atom above another structure of this formula, one from the Materials Project in space group I-42d, whose strongest bonds, judged by their lengths, form a three-dimensional network."]}, "run_times": {"this_property": ["r²SCAN+rVV10 single point with electric field gradients (48 atoms, 36 k-points): 47 s on 16 vCPUs (AMD EPYC).", "r²SCAN+rVV10 single point (48 atoms, 36 k-points): 93 s on 16 vCPUs (AMD EPYC).", "Together these used 37 vCPU-minutes."]}}